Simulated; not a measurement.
{"property": "XPS core-level shifts at a defect", "host": "zinc-blende ZnSe", "formula": "ZnSe", "space_group": "F-43m", "defect": "Al on a site of Zn next to an interstitial H", "symbol": "Al_Zn–H_i(0)", "charge": 0, "series": ["Core-level shifts of Al in zinc-blende ZnSe", "Core-level shifts of the host's atoms around a guest on a site of Zn next to an interstitial H in zinc-blende ZnSe"], "method": "Every value is calculated by DFT, and not measured, in the plane-wave PAW program VASP 6.6.1. The cell has 216 sites, on a lattice from r²SCAN in our DFT code, with one mean-value k-point, a cutoff of 320 eV, a finer grid for the density than usual and the PAW files Al_GW, H, Se_GW and Zn. The start is the lowest state of this charge in an earlier search of many sites, shapes and spins, in r²SCAN and HSE06. Its relaxation is in the meta-GGA r²SCAN, as a closed shell. That state's bonds, charges and core levels are used to choose at most three atoms, within 5.5 Å of the defect. On that structure, r²SCAN, the screened hybrid HSE06 and the GGA PBEsol give each one's binding energy as the difference of two total energies (ΔSCF), without and with a whole core hole. Its electron leaves the cell, the valence electrons relax, and the atoms and the other core electrons are held. The hole has no spin, and there is no spin–orbit coupling. Such an energy holds a constant of the PAW file, so only its shift is given, from a reference in the same supercell. Our own code aligns each cell with the perfect one by its far atoms' core levels, and takes out the potential of a charged defect's images, as Kumagai and Oba's point charges (Phys. Rev. B 89, 195205) in the crystal's calculated static permittivity. Bader charges are from critic2, with the smooth valence density summed in the whole density's basins, so they can differ from all-electron ones. The warm-ups start from neutral atoms' density, which in a charged cell draws a harmless warning from VASP's mixer (BRMIX).", "definitions": "A positive shift is to a higher binding energy. It's that between two peaks of one sample, with one Fermi level, in the limit of few defects. A defect that moves the Fermi level also moves all the peaks together, which isn't counted. A charged defect's own potential is counted, with no screening by free carriers or by a nearby defect of the other sign. The initial-state part is from the Kohn–Sham core level in the ground state, and the screening part is the rest, which is negative where the electrons screen the hole better than at the reference. The final state is the one that an SCF with a closed shell reached, and there are no satellites, widths or intensities. Few atoms lie beside a dilute defect, so a shift doesn't show that its peak could be seen. A small v is a vacancy.", "lab_check": "This method missed its lab check, whose mark was a mean miss of 25%. On 36 shifts of a host's atom with one or two known bonds changed, r²SCAN's mean miss was 0.63 eV, or 56% of the measured shifts' mean size (59% in HSE06 and 52% in PBEsol). Of the 34 that were measured at 0.3 eV or more, it gave 33 the right sign and 1 almost no shift, but it gave the smaller shift of Si–H in silicon the wrong sign. All are lines of O, C, Si, Ge or As, so no metal's line was checked, and none was measured at a lone defect in a bulk crystal. They are of the same bond at a surface, at an interface or in a film, where its strain, screening and charge differ. Our shift was too large in 13 of the 14 where our defect was charged (mostly O–H), and too small in 15 of the 22 where it was neutral. On 6 shifts between two forms of a guest, mostly in heavily doped or implanted samples, r²SCAN's mean miss was 2.55 eV (89%), with every sign right. Most of that miss is from two shifts in SiO₂ between forms of opposite charge, which it made about 2.5 times too large.", "known_error": "In our tests in r²SCAN, a cell about twice as large moved 35 shifts at 16 charged defects by a mean 0.02 eV (1.5% of their mean size) and at most 0.08, and 12 shifts at 6 neutral ones by a mean 0.04 eV (6%) and at most 0.15, at a deep defect in silicon. A cutoff of 600 eV with harder PAW files for the light elements moved 20 shifts by a mean 0.01 eV (0.7%). Like atoms' core levels in the perfect cells differ by up to 0.04 eV, and mostly by under 0.01, so a shift of under 0.1 eV means little. Searching 61 defects again, with three times the random moves, found a lower state at 7 of their 183 stable charges (4%).", "notes": ["H has no core level.", "In our tests on a few gas molecules, the frozen core of this PAW file for Al put two Al 2p shifts a mean 0.15 eV (12%) off all-electron ΔSCF's in PySCF."], "lines": [{"line": "Al 2p", "atom": "Al2", "which": "the defect's own Al", "neighbours_in_r²SCAN": "1 H at 1.62 Å and 4 Se at 2.44 to 2.79 Å", "Bader_charge_in_r²SCAN_e": 2.19, "against": "the line of Al_Zn(+1) in the same crystal", "shift_eV": {"r²SCAN": -1.07, "HSE06": -1.07, "PBEsol": -1.03}, "agreement_between_methods": "The three methods agree on the sign. They span 0.04 eV, or 4% of their mean size.", "parts_in_r²SCAN_eV": {"initial_state": -1.08, "screening": 0.01}, "alignment_and_images_included_in_r²SCAN_eV": -0.24, "reference_sites_in_r²SCAN": [{"neighbours": "4 Se at 2.41 Å", "Bader_charge_e": 2.17}]}, {"line": "Se 3d", "atom": "Se3", "which": "the Se whose bonds the defect changes most, or one of several such, which is on or near a site of its own, 2.4 Å from the nearest part of the defect", "neighbours_in_r²SCAN": "1 Al at 2.44 Å and 3 Zn at 2.46 to 2.48 Å", "Bader_charge_in_r²SCAN_e": -1.02, "against": "the line of Se in the perfect crystal", "shift_eV": {"r²SCAN": 0.08, "HSE06": 0.09, "PBEsol": 0.06}, "agreement_between_methods": "The three methods agree that it's within 0.1 eV of zero. They span 0.03 eV.", "parts_in_r²SCAN_eV": {"initial_state": 0.05, "screening": 0.03}, "alignment_and_images_included_in_r²SCAN_eV": 0.02, "reference_sites_in_r²SCAN": [{"neighbours": "4 Zn at 2.45 Å", "Bader_charge_e": -0.8}]}], "structure_in_r²SCAN": {"shape": "One H lies between the sites, with 1 Al at 1.62 Å, 3 Zn at 2.46 Å and 3 Se at 2.86 Å. One Al lies 0.63 Å from a 4-fold site of Zn, with 1 H at 1.62 Å and 4 Se at 2.44 to 2.79 Å. Those two atoms are 1.62 Å apart.", "largest_force_eV_per_Å": 0.03, "triplet_above_the_closed_shell_at_this_structure_and_k_point_eV": 2.44, "nearest_and_most_shifted_atoms": {"columns": "atom, x, y and z (Å from the defect's middle), Bader charge (e), and initial-state shift (eV; Al 2p, Se 3d and Zn 2p) from its own site in the perfect crystal, or for one of the defect's own atoms from its reference", "rows": ["H1 0.469 0.470 -0.469 -0.73 –", "Al2 -0.469 -0.469 0.469 +2.19 -1.08", "Se3 0.601 -2.386 -0.602 -1.02 +0.05", "Se4 0.602 0.601 2.385 -1.02 +0.05", "Se5 -2.385 0.601 -0.602 -1.02 +0.05", "Zn6 -0.808 1.953 -1.957 +0.83 -0.12", "Zn7 1.953 -0.809 -1.956 +0.83 -0.12", "Zn8 1.956 1.956 0.809 +0.83 -0.12", "Se9 -2.077 -2.078 2.078 -0.92 -0.02", "Se10 0.576 3.442 -0.577 -0.79 -0.05", "Se11 3.443 0.575 -0.576 -0.79 -0.05", "Se12 0.576 0.575 -3.443 -0.79 -0.04", "Zn13 -3.733 2.036 0.878 +0.80 +0.06", "Zn14 -0.879 2.036 3.733 +0.80 +0.06", "Zn15 2.036 -3.734 0.878 +0.80 +0.06", "Zn16 2.037 -0.879 3.733 +0.80 +0.06", "Zn17 -3.732 -0.879 -2.039 +0.80 +0.06", "Zn18 -0.879 -3.733 -2.039 +0.80 +0.06"]}, "references": {"Al_Zn(+1)": "One Al lies on a 4-fold site of Zn, with 4 Se at 2.41 Å."}, "primitive_cell_Å": ["2.8333 -2.8333 0.0000", "-2.8333 0.0000 -2.8333", "2.8333 2.8333 0.0000"], "supercell_matrix": [[-3, 0, 3], [-3, 0, -3], [-3, -6, -3]], "nearest_image_Å": 17}, "run_times": ["r²SCAN relaxation in VASP, with core levels and a triplet's single point, 2 runs (216 to 217 atoms): 2,068 to 2,533 s each on 16 vCPUs (AMD EPYC).", "r²SCAN relaxation of the perfect cell in VASP, with core levels (216 atoms): 1,270 s on 16 vCPUs (AMD EPYC).", "r²SCAN single point in VASP, and its Bader charges in critic2, 3 runs (216 to 217 atoms): 962 to 1,233 s each on 16 vCPUs (AMD EPYC).", "r²SCAN single points without a core hole and with each, in VASP, from a semilocal warm-up, 3 runs (216 to 217 atoms): 1,395 to 2,405 s each on 16 vCPUs (AMD EPYC, Intel Xeon).", "HSE06 single point without a core hole, in VASP, from a semilocal warm-up, 3 runs (216 to 217 atoms): 4,640 to 6,090 s each on 16 vCPUs (AMD EPYC, Intel Xeon).", "HSE06 single point with a core hole, in VASP, from a semilocal warm-up, 4 runs (216 to 217 atoms): 5,708 to 6,692 s each on 16 vCPUs (AMD EPYC).", "PBEsol single points without a core hole and with each, in VASP, from a semilocal warm-up, 3 runs (216 to 217 atoms): 960 to 1,381 s each on 16 vCPUs (AMD EPYC).", "PBEsol single point without a core hole, in VASP, from a semilocal warm-up (216 atoms): 450 s on 16 vCPUs (AMD EPYC)."]}